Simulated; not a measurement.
{"step": "Al(CH3)3* → Al(CH3)2* + CH3*", "covered_by": "hfac*, 3 in the cell, or 1.6 a nm²", "abbreviations": {"hfac": "hexafluoroacetylacetonate, C5HO2F6"}, "face": "θ-CuAl₂(001)", "about": "Part of a network of reactions for the thermal atomic layer deposition of CuAl2 on itself. The slab was cut from the crystal at rev-vdW-DF2's lattice (a = 6.044, c = 4.870 Å), and is 7.1 Å thick, with its lowest 55% of atoms held and Al outermost. In rev-vdW-DF2 it had the lowest surface energy of 29 endings of 9 low-index faces that aren't polar, each in its smallest cell, at chemical potentials midway between those of the film's equilibria with its two neighbouring solids. In rev-vdW-DF2's tests of this slab with Cl, CO and an adatom, a finer k-mesh than the energies' moved an energy of adsorption by up to 0.07 eV (5.8%), a wider cell (where the site was the same) by 0.02 eV (1.8%), and more held layers by 0.10 eV (8.0%), where the percentages are of those energies' mean size. The film is taken to be this form of the crystal, though it may grow in another, or be amorphous.", "method": "Plane-wave PAW DFT in our DFT code. rev-vdW-DF2 made the structures and vibrations, from starts that learned potentials proposed, and r²SCAN+rVV10, optB88-vdW and RPBE are single points on those structures. optB88-vdW is close kin to rev-vdW-DF2, so their agreement shows little. RPBE has no dispersion, so it binds large fragments too weakly, to the slab and to each other. A star marks what is adsorbed. Energies are electronic, with no zero-point energy unless they say so. PET-MAD ran with D3 dispersion. The slab is Al80Cu30, with its lowest 60 atoms held, in a cell of 1.83 nm² by 25 Å, with a dipole correction. Its k-mesh is 2×2 shifted for structures and 3×3 for energies, which are extrapolated from a Gaussian smearing of 0.2 eV. Each energy had a search for lower electronic states. rev-vdW-DF2's also tested for a magnet, and the other methods have spin only where it found one. In a bond or a structure the slab's atoms are marked (s) and the layer's (l), and z is from the slab's highest atom under the layer alone. Atoms count as bonded within 1.22 times the sum of their covalent radii plus 0.1 Å, and hollows of different stacking aren't told apart. Wavenumbers are with the slab held still, so by the reduced mass the stretch of a bond to one of its atoms is too low, by up to about half where that atom is much the lighter. The layer is held still too, so the stretch of a heavy atom's bond to one of its light atoms can be several times too low. The layer's copies are spectators, and whatever the equation names is added to them. Every structure has that same count, which stay whole on the slab but are arranged anew, and its energy is taken against the layer alone, as its own search arranged it, which needn't be the lowest way. What is added can squeeze the spectators into the rest of a small cell, which can cost more than on a wide face at this coverage. Only a metal atom that is added, bare or in a complex, may bond to spectators, and not if one of its ligands is their like. Any other bond to one counts as another species, and so as another step. Whether such a layer would form, or last at a process's temperature, isn't tested here. Each reactant and product is at its lowest found, in a cell of its own with the whole layer. But Al(CH3)3* was sought by landing the free molecule, so a lower form may lie behind a barrier. A path may pass through such a form, and the values still count from the given one.", "the_layer_alone_in_rev-vdW-DF2": {"copies_by_their_bonds": {"C to 1 Al; O to 1 Al; O to 2 Al": 1, "C to 1 Al; O to 2 Al (×2)": 1, "C to 1 Al (×2); C to 2 Al; O to 2 Al (×2)": 1}, "it_rebuilds_the_face": "It moves atoms of the slab by up to about 1.0 Å."}, "search": "The learned potential PET-MAD began 18 scans and 40 guesses with the bonds half made, tried tops in 64 further arrangements of the spectators, and refined the lowest. Another search began from a low pose of Al(CH3)3* that DFT had relaxed, and DFT also tried pulling that apart. DFT tried only the lowest few paths, and a lower one may exist. Moves between sites, of the spectators too, are taken to be faster than the step.", "known_errors": ["Against 15 barriers of small molecules on Ru, Rh, Ir and NiAl, derived from measurements (three are those of functionals that match molecular beams, one of them RPBE), the mean absolute error was 0.41 eV (46% of the mean size) in rev-vdW-DF2, 0.50 (55%) in r²SCAN+rVV10, 0.35 (39%) in optB88-vdW and 0.16 (18%) in RPBE. On average rev-vdW-DF2 put the 7 from the gas 0.56 eV (77%) too low, the 5 splittings on the surface 0.29 eV (31%) too low and the 3 recombinations 0.28 eV (22%) too high. In rev-vdW-DF2, 29 differences between them of over 0.2 eV (0.87 on average) were 58% off, and 86% had the right sign. So rev-vdW-DF2 missed our pass mark (0.2 eV and 25%, with differences under 50% off and 85% right in sign). RPBE met it. Trends between faces are barely tested. No measured case had a halogen, a precursor or a large ligand, or was on Mo or a silicide.", "In all 26 whole reactions that were checked against tabulated enthalpies (of metal halides, carbonyls and RuO₄), all four methods put the way from the gaseous precursor to the film too far uphill, by a mean 1.6 to 1.9 eV a molecule (47% to 57% of the mean size). Their spread doesn't show this error, and how it's shared among the steps is unknown.", "That check is of clean faces. Among spectators only two values were checked, water's binding among O on Ru and CO's barrier to burning among O on Rh (with 0.44 of a layer, against the measured 0.5), and the mean absolute error was 0.18 eV (20% of the mean size) in rev-vdW-DF2, 0.33 (37%) in r²SCAN+rVV10, 0.18 (21%) in optB88-vdW and 0.27 (30%) in RPBE. These are too few for a pass.", "A lower arrangement may exist. A fragment that is no step's reactant has seldom had such a start.", "Of 161 random states and tops on covered faces, a search twice as long from another seed found one lower by over 0.1 eV for 29 (18%), by 1.12 eV at most, and only a higher one for 25. It found one for 1 of the 2 that had none.", "In 14 random cases with no spin in the narrower cells, VASP's r²SCAN+rVV10 gave the saddles' heights over their two ends within 0.008 eV of this program's on average (1.0% of their mean size), and 0.04 eV at worst."], "outcome": "The top is a saddle that was converged on DFT's forces, with a negative curvature along its mode. DFT relaxations from its two sides gave the structures before and after it. Those could stop at 0.05 eV/Å, so either may be a shelf and no true minimum.", "top_above_the_reactants_eV": {"covered": {"optB88-vdW": 0.36, "RPBE": 0.65}, "clean": {"rev-vdW-DF2": 0.16, "r²SCAN+rVV10": 0.1, "optB88-vdW": 0.23, "RPBE": 0.29}}, "top_above_the_free_molecule_eV": {"covered": {"r²SCAN+rVV10": -0.93, "RPBE": 0.63, "signs": "differ, but only by RPBE's"}, "clean": {"rev-vdW-DF2": -0.82, "r²SCAN+rVV10": -1.03, "optB88-vdW": -0.8, "RPBE": 0.08}}, "rise_of_the_top_from_the_clean_face_eV": {"r²SCAN+rVV10": 0.1, "optB88-vdW": 0.18, "RPBE": 0.55, "signs": "agree"}, "entrance": "PET-MAD pressed the molecule through the layer onto the slab and lifted it off in several ways, and DFT relaxed only the highest point of the lowest one or two, with the height of its centre held and springs that keep its bonds from stretching far, which can raise it. A point whose layer then moved by over 0.8 Å is passed over, so the easiest way in may be lower. It lay 6.5 Å from the slab, and at -0.07 eV against the free molecule in rev-vdW-DF2. So no clear barrier over the gas was seen, but the potential may hide one further in. The layer moved by up to 0.3 Å in that relaxation, so a point further in may lie higher.", "rates": {"about": "By transition-state theory, at kT/h over the highest in free energy of the top and the two sides, with no tunnelling, diffusion or count of equivalent paths. Where two fragments meet, a constant is per site, and is to be multiplied by both coverages. The adsorbate's atoms vibrate harmonically on a rigid slab, with imaginary modes and those under 50 cm⁻¹ raised to that, which understates the entropy of what is loosely bound. They leave out the layer's own vibrations and the entropy of its arrangements. The products apart have no energy here, so no rise to them is counted.", "°C": [200, 300, 400], "forward": {"rev-vdW-DF2_zero_point_change_to_the_top_eV": 0.02, "rev-vdW-DF2_prefactor_over_the_top_at_300_°C_per_s": "1.7e+11", "log10_rate_constant_per_s": {"rev-vdW-DF2": [7.8, 8.4, 8.8], "r²SCAN+rVV10": [8.8, 9.2, 9.5], "optB88-vdW": [7.2, 7.9, 8.4], "RPBE": [4.1, 5.3, 6.2], "range": [4.7, 3.9, 3.3], "range_without_RPBE": [1.6, 1.3, 1.1]}}, "from_the_gas": {"about": "Of an ideal gas that is trapped at every collision, and then either leaves or takes this step, on 15 sites a nm². It assumes a free way to where the path begins, which may be a ready hole in the layer, so the real chance may be orders of magnitude lower.", "collisions_per_site_and_s_at_10_Pa": [9500.0, 8600.0, 8000.0], "log10_chance_per_collision_if_the_way_in_is_free": {"rev-vdW-DF2": [-0.8, -1.6, -2.3], "r²SCAN+rVV10": [0.0, 0.0, -0.3], "optB88-vdW": [-0.8, -1.7, -2.3], "RPBE": [-14.0, -12.6, -11.6], "range": [14.0, 12.6, 11.3], "range_without_RPBE": [0.8, 1.7, 2.0]}}}, "in_rev-vdW-DF2": {"apart": {"Al(CH3)3*": "Al to 2 Al; C to 1 Al"}, "along_the_path": {"before": {"eV_against_the_top_on_the_structures_mesh": -0.15, "parting_Al1–C6_Å": 2.14, "bonded": "Al to 3 Al and 1 Cu; C to 1 Al (×2)"}, "top": {"eV_against_the_top_on_the_structures_mesh": 0.0, "parting_Al1–C6_Å": 2.92, "bonded": "Al to 4 Al and 1 Cu; C to 1 Al (×2)"}, "after": {"eV_against_the_top_on_the_structures_mesh": -0.01, "parting_Al1–C6_Å": 3.21, "bonded": "Al to 4 Al and 1 Cu; C to 1 Al (×2)"}}, "at_the_top": {"bonds_to_the_slab_Å": {"Al1–Cu(s)": [2.49], "Al1–Al(s)": [2.63, 2.83, 2.9, 2.92], "C6–Al(s)": [2.04], "C10–Al(s)": [2.16]}, "own_bonds_Å": {"Al1–C2": 1.97, "Al1–C10": 2.18}, "bader_charge_e": -0.39, "bader_charges_e": {"Al1": 1.74, "C2": -0.71, "C6": -0.73, "C10": -0.94}, "work_function_eV": {"the_layer_alone": 5.11, "with_it": 4.94}, "wavenumbers_cm-1": "47i 101 113 139 147 160 171 178 201 231 240 291 405 430 528 600 614 627 638 656 683 1179 1180 1211 1368 1379 1384 1387 1394 1404 2913 2917 2927 2974 2987 3000 3003 3025 3038", "to_the_nearest_spectators_Å": ["H11–F(l) 2.37", "H12–F(l) 2.64", "H7–F(l) 2.65"], "structure_Å": "Al1 0.00 0.00 0.80; C2 1.16 0.17 2.38; H3 1.24 1.24 2.64; H4 0.74 -0.36 3.25; H5 2.18 -0.21 2.20; C6 -1.23 -2.52 1.59; H7 -0.50 -2.00 2.23; H8 -0.96 -3.59 1.66; H9 -2.22 -2.39 2.05; C10 -1.88 0.73 1.62; H11 -1.38 1.58 2.12; H12 -2.94 1.04 1.56; H13 -1.91 -0.13 2.31; Cu(s) -0.16 -0.12 -1.67; Al(s) -2.21 0.59 -0.50; Al(s) 1.45 1.77 -0.86; Al(s) -1.51 -2.16 -0.40; Al(s) 1.66 -1.71 -0.88; F(l) -1.46 3.51 3.50; F(l) -5.49 1.35 2.18; F(l) 1.96 -2.95 2.43"}}, "notes": ["Some of the clean face's values are from a cell of another width."], "notes_on_the_results": {"doubts": ["Al(CH3)3*, with the layer, moves an atom of the slab by about 1.07 Å, so it doesn't simply lie on the face as that was cut.", "The top, with the layer, moves an atom of the slab by about 0.86 Å, so it doesn't simply lie on the face as that was cut."]}, "run_times": ["a search for a fragment's layers with the learned potential PET-MAD (208 atoms): 3,384 s on 16 vCPUs (AMD EPYC).", "anneals by molecular dynamics, and relaxations with a learned potential, and not DFT (152 atoms): 115 s on one shared H100.", "relaxations with a learned potential, and not DFT (152 atoms): 2 s on one shared H100.", "rev-vdW-DF2 relaxation of a slab in our DFT code, 5 runs (152 atoms): 135 to 326 s each on 16 vCPUs (AMD EPYC, Intel Xeon).", "rev-vdW-DF2 single point on a slab in our DFT code, with a search for lower electronic states, 3 runs (152 to 165 atoms): 53 to 334 s each on 16 vCPUs (AMD EPYC).", "a search for a fragment's poses with the learned potential PET-MAD (123 atoms): 1,104 s on 16 vCPUs (AMD EPYC).", "a search for a step's saddles with the learned potential PET-MAD, 3 runs (123 to 165 atoms): 968 to 2,481 s each on 16 vCPUs (AMD EPYC, Intel Xeon).", "a search for a fragment's poses among spectators with the learned potential PET-MAD (165 atoms): 2,318 s on 16 vCPUs (AMD EPYC).", "rev-vdW-DF2 search for a saddle and its ends in our DFT code, with the learned potential PET-MAD choosing the steps, 3 runs (165 atoms): 1,187 to 3,161 s each on 16 vCPUs (AMD EPYC, Intel Xeon).", "r²SCAN+rVV10 single point on a slab in our DFT code, with a search for lower electronic states, 2 runs (152 to 165 atoms): 218 to 287 s each on 16 vCPUs (AMD EPYC).", "optB88-vdW single point on a slab in our DFT code, with a search for lower electronic states, 2 runs (152 to 165 atoms): 78 to 114 s each on 16 vCPUs (AMD EPYC).", "RPBE single point on a slab in our DFT code, with a search for lower electronic states, 2 runs (152 to 165 atoms): 72 to 122 s each on 16 vCPUs (AMD EPYC, Intel Xeon).", "rev-vdW-DF2 force constants of an adsorbate by finite differences in our DFT code, 3 runs (165 atoms): 727 to 1,713 s each on 16 vCPUs (AMD EPYC, Intel Xeon)."]}